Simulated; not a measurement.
{"formula": "C12H12I2N2Zn", "space_group": "C2/c", "property": "Bader charges", "method": {"name": "r²SCAN+rVV10, with Bader's analysis of the density", "program": "our DFT code", "known_error": "In our tests on over 100 crystals, our DFT code's and VASP's mean charges of an element differed by 0.01 e in the median, and by about 0.3 e at most, in perchlorates, where our DFT code's match a calculation with all the electrons."}, "notes": ["Sites are numbered by element in the order of the structure's list, and are given only where an element's atoms differ by 0.05 e or more.", "A Bader charge is not an oxidation state: in a salt it's usually smaller, and in an alloy it also counts how the atoms share the space.", "Our own script averages the atoms' charges, and gives any maximum of the density on a bond between two like atoms of a non-metal or metalloid to those atoms.", "The values leave out spin–orbit coupling.", "The remaining notes are on the crystal's structure and ground state.", "In a crystal of molecules, the gap in r²SCAN+rVV10 was typically 35 to 45% narrower than by G₀W₀ in our tests.", "With spin–orbit coupling a gap in r²SCAN+rVV10 is usually too narrow, so it needn't be nearer the real one than the gap without."], "structure": {"cell": {"a": 12.77, "b": 8.18, "c": 13.849, "beta": 104.96}, "sites": [["N", "8f", 0.0498, 0.0878, 0.3472], ["H", "8f", 0.0463, 0.3212, 0.8218], ["H", "8f", 0.041, 0.334, 0.474], ["H", "8f", 0.1443, 0.299, 1.0012], ["H", "8f", 0.1685, 0.3415, 0.4485], ["H", "8f", 0.1571, 0.2686, 0.5664], ["H", "8f", 0.179, 0.0249, 0.08], ["Zn", "4e", 0, 0.2755, 0.25], ["C", "8f", 0.0291, 0.0601, 0.8035], ["C", "8f", 0.0622, 0.2028, 0.8572], ["C", "8f", 0.1019, 0.1018, 0.4442], ["C", "8f", 0.1186, 0.2702, 0.4865], ["C", "8f", 0.1174, 0.19, 0.9571], ["C", "8f", 0.1371, 0.0373, 0.0015], ["I", "8f", 0.1631, 0.4271, 0.2189]], "relaxed_in": "r²SCAN+rVV10", "starting_structure": "a measured one from the Crystallography Open Database"}, "values": {"mean_charges_e": {"N": -1.35, "H": 0.07, "Zn": 0.98, "C": 0.16, "I": -0.54}, "charges_of_unlike_sites_e": {"H1": 0.1, "H2": 0.05, "H3": 0.09, "H4": 0.05, "H5": 0.05, "H6": 0.09, "C1": 0.52, "C2": 0.0, "C3": 0.54, "C4": -0.04, "C5": -0.03, "C6": -0.02}, "mean_basin_volumes_Å3": {"N": 13.5, "H": 6.6, "Zn": 13.3, "C": 10.2, "I": 53.6}}, "ground_state": {"method": "r²SCAN+rVV10", "program": "our DFT code", "energy_above_hull_meV_per_atom": 138, "magnetic_order": "none"}, "notes_on_the_results": {"notes": ["The remaining notes are on the crystal's structure and ground state.", "Its volume ends 7% smaller than in the measured structure from which it began. The calculation leaves out thermal and zero-point expansion."]}, "run_times": {"this_property": ["Our DFT code, r²SCAN+rVV10 single point with Bader charges (58 atoms, 64 k-points): 42 s on 16 vCPUs (Intel Xeon)."]}}